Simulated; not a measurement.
{"material": "amorphous SiO₂/largely crystalline HfO₂ with an oxide layer of 75% Al and 25% Ce", "family": "dipole layers between amorphous silica and largely crystalline hafnia", "design": {"dopant": "Al", "codopant": "Ce", "share": 25}, "added_cations_1e14_per_cm2": {"Al": 5.44, "Ce": 1.81}, "method": "Learned potentials made this structure. NEP89 quenched the two films, and PET-MAD relaxed them, and then, with every mass set to 25 u, melted the middle of the stack at 5000 K, held it at 3200 K for 4.5 ps, cooled it to 1400 K in 9 ps and then to 100 K, and relaxed it. r²SCAN at 500 eV (PAW, Γ point, dipole correction) then relaxed it for up to 12 steps, towards 0.12 eV/Å. Atoms tagged 0 stayed where the potentials put them, and those tagged 2 moved as one body. The undoped stacks' and crystalline oxides' values were calculated beforehand in the DFT code, with the same PAW files. A threshold shift is the vacuum step of a blank, which is the same stack with a layer of HfO₂, less this stack's.", "check_against_measurements": "This method missed its check: for six elements, differences between mean shifts were 0.32 V off, where 0.25 was allowed and predicting no change gives 0.44. That supports a large change's direction, and not its size. The other quantities are unchecked. Measured with Al alone, in other stacks: +40 mV for each 10¹⁴/cm² (Suarez-Segovia et al., IEEE Electron Device Letters), and +0.12 V for 0.56 nm of its oxide (Zheng et al., IEEE Transactions on Electron Devices, 2022). No measured shift was compared for Ce.", "limits": "There is no silicon channel, gate metal or fixed charge, and the layer was put at the interface by hand. The potentials have no explicit long-range electrostatics. PET-MAD's energies favour large dipoles more than r²SCAN's do, so it probably exaggerates differences between layers. The slab's free faces can set its gap. The melt's height is fixed by an assumed volume for each oxide, which the added thickness mostly repeats.", "note": "This is one small glass. Its step scatters from glass to glass by 0.6 to 1.2 V, depending on the layer, so only the mean of many is a prediction. A state's shares are as the DFT code divides it among the atoms, and another division would give other shares.", "zero_of_the_shifts": "The blank only adds HfO₂ to HfO₂, which should shift nothing, yet its vacuum step lies 0.26 ± 0.05 V from that of the stack with no layer, for an unknown cause. So the zero of these shifts is unsure by about that much, and those from the blank were mostly more negative than the measured ones. This layer's mean shift is negative from the blank and positive from the stack with no layer, so the calculation doesn't show which way it moves a threshold.", "threshold_shift_of_all_cells_V": {"mean": -0.021, "standard_error": 0.073, "cells": 122, "mean_from_the_stack_with_no_layer": 0.248}, "r2SCAN": {"vacuum_step_hafnia_less_silica_eV": -1.212, "slab_gap_eV": 1.593, "highest_filled_state_shares": {"O": 0.94, "Si": 0.0, "Hf": 0.05, "Al": 0.0, "Ce": 0.0}, "lowest_empty_state_shares": {"O": 0.04, "Si": 0.0, "Hf": 0.0, "Al": 0.0, "Ce": 0.95}, "threshold_shift_V": -0.211, "largest_force_left_eV_per_angstrom": 0.076, "dopants": {"Al": {"effective_coordination_number": 3.86, "oxygen_bond_angstrom": 1.766, "share_of_its_oxygens_on_Si": 0.38, "share_of_its_oxygens_on_Hf": 0.62}, "Ce": {"effective_coordination_number": 4.6, "oxygen_bond_angstrom": 2.188, "share_of_its_oxygens_on_Si": 0.36, "share_of_its_oxygens_on_Hf": 0.55}}, "Si_O_Si_bridges": 39, "oxygens_on_one_Si": 18, "O_O_bonds": 0}, "structure_from_the_learned_potentials": {"cell_angstrom": [10.5, 10.5, 29.0], "elements": "O O Si O O O O O O Si Si O Si Si Si O O O Si O O O Si O O O Si Si O O Si O O O Si O Si O O Si O O O O O Si O Si O Si Si O O Si Si Si O O O O O Si O O O O Si Si O O O O Hf Hf O Hf O O Hf O Hf O O Hf Hf O Hf O Hf O O O O O O Hf O O O O O Hf O Hf O O Hf Hf O O Hf O O O O O O O O O Hf O O O O Hf O O Hf Hf Hf O O Hf O Hf Hf O O O O O Hf O O O Al O O Ce Al O O O Al Ce O Al Al Al O O O O O", "tags": "100001000111110101000100000111101001000111011101100111001001000100101010111212121111222121222211111122111121212122212122121122121111222222221122111111111111111111111", "positions_angstrom": [[6.898, 1.663, 10.027], [2.27, 1.735, 8.543], [4.449, 5.534, 6.345], [8.019, 7.15, 5.352], [8.524, 3.012, 6.577], [0.867, 4.396, 10.504], [5.318, 6.712, 5.604], [0.569, 9.319, 8.792], [6.514, 10.289, 7.843], [2.848, 0.779, 9.725], [5.518, 2.27, 10.596], [5.836, 8.576, 9.876], [0.59, 1.236, 11.934], [3.25, 9.621, 14.122], [6.81, 8.898, 8.66], [1.034, 1.957, 13.325], [5.598, 1.404, 5.98], [8.326, 9.146, 9.334], [6.651, 0.181, 6.244], [6.735, 7.722, 7.55], [9.37, 0.597, 7.996], [5.8, 1.861, 12.187], [8.494, 4.187, 7.69], [1.124, 5.967, 8.468], [9.398, 8.479, 7.043], [2.342, 7.92, 7.321], [1.857, 1.486, 6.955], [9.944, 3.639, 10.321], [4.218, 1.379, 10.271], [3.492, 6.598, 16.008], [9.505, 4.003, 16.558], [7.057, 4.287, 8.39], [4.926, 4.625, 14.688], [2.818, 5.676, 6.251], [5.484, 4.293, 8.734], [1.826, 10.152, 14.848], [4.62, 2.615, 6.477], [8.17, 0.663, 5.808], [8.886, 5.684, 7.273], [6.225, 7.783, 11.288], [9.476, 7.771, 16.817], [7.397, 6.707, 10.874], [1.88, 10.378, 6.723], [4.951, 7.039, 11.874], [10.054, 2.152, 11.004], [1.026, 5.991, 10.116], [4.791, 5.529, 7.94], [3.54, 4.236, 13.983], [6.896, 8.99, 12.154], [1.972, 9.331, 7.956], [1.638, 6.504, 7.001], [10.086, 6.668, 10.579], [10.092, 0.031, 12.42], [8.795, 6.102, 11.427], [9.27, 1.555, 6.673], [6.573, 7.714, 5.93], [2.255, 6.677, 10.852], [0.367, 1.914, 6.396], [4.869, 4.063, 5.745], [5.256, 1.682, 14.853], [4.868, 2.918, 8.079], [9.285, 6.987, 6.391], [3.149, 9.836, 8.948], [8.808, 4.483, 11.133], [9.59, 3.572, 8.718], [6.321, 9.27, 5.458], [4.677, 1.687, 13.36], [9.541, 9.507, 8.299], [1.784, 0.73, 10.959], [3.066, 2.214, 6.158], [5.304, 3.882, 10.308], [0.346, 6.641, 6.0], [8.449, 4.334, 19.592], [4.936, 4.528, 19.47], [6.674, 3.204, 19.042], [3.098, 0.75, 22.11], [6.685, 5.674, 19.915], [8.347, 9.842, 21.632], [4.848, 9.62, 19.513], [6.596, 7.437, 23.645], [8.553, 9.415, 19.674], [3.025, 1.411, 16.582], [9.998, 5.653, 20.032], [0.399, 9.146, 16.03], [10.097, 5.998, 22.122], [3.093, 4.624, 23.595], [8.351, 3.333, 23.218], [0.764, 0.13, 17.638], [4.849, 8.585, 23.216], [1.461, 5.783, 17.482], [1.349, 7.114, 21.829], [4.846, 1.868, 21.825], [4.848, 7.116, 21.827], [3.095, 9.874, 23.578], [3.742, 0.374, 13.169], [10.38, 6.798, 18.427], [1.496, 8.262, 17.721], [3.45, 5.903, 19.778], [10.42, 8.393, 19.762], [9.583, 2.811, 19.285], [10.096, 7.436, 23.644], [3.098, 5.997, 22.122], [3.101, 0.577, 19.62], [1.383, 9.696, 19.407], [9.046, 5.114, 17.729], [4.837, 8.3, 17.896], [6.596, 6.0, 22.119], [1.41, 1.822, 15.287], [10.101, 2.183, 23.638], [10.123, 0.699, 15.513], [8.348, 8.588, 23.216], [3.734, 2.978, 13.013], [8.352, 4.592, 21.639], [1.352, 1.868, 21.82], [1.343, 9.839, 21.631], [8.058, 0.36, 18.139], [6.6, 9.88, 23.588], [8.471, 7.487, 18.988], [4.853, 9.84, 21.632], [10.102, 4.626, 23.596], [9.733, 1.5, 17.862], [3.097, 2.18, 23.645], [6.35, 0.636, 20.07], [10.093, 0.378, 19.913], [4.843, 4.59, 21.639], [4.847, 3.333, 23.22], [5.178, 0.818, 17.782], [6.598, 4.626, 23.59], [3.206, 7.041, 18.136], [8.885, 6.948, 14.908], [1.706, 5.789, 15.48], [8.449, 2.792, 16.724], [8.346, 7.116, 21.827], [10.099, 0.748, 22.112], [6.597, 2.186, 23.641], [1.348, 8.583, 23.216], [6.597, 0.751, 22.113], [3.1, 7.434, 23.648], [10.097, 9.878, 23.587], [8.349, 1.867, 21.825], [3.091, 8.537, 19.683], [2.811, 5.589, 13.425], [1.35, 3.332, 23.218], [1.348, 4.588, 21.637], [5.11, 5.58, 17.642], [9.892, 5.065, 15.367], [4.596, 0.637, 16.049], [6.584, 8.683, 19.705], [0.376, 3.006, 16.7], [7.746, 0.367, 11.551], [9.302, 0.085, 14.056], [8.867, 6.438, 13.017], [7.872, 0.846, 13.5], [3.719, 3.198, 18.84], [3.516, 1.647, 18.268], [6.755, 7.148, 18.021], [4.288, 9.578, 15.375], [3.252, 6.948, 12.263], [6.696, 1.498, 18.607], [5.173, 5.887, 15.81], [0.684, 7.371, 14.964], [2.345, 3.789, 15.069], [9.209, 8.953, 14.665], [6.876, 6.605, 15.694], [2.966, 8.332, 13.273]]}, "structure_after_r2SCAN": {"cell_angstrom": [10.5, 10.5, 29.0], "elements": "O O Si O O O O O O Si Si O Si Si Si O O O Si O O O Si O O O Si Si O O Si O O O Si O Si O O Si O O O O O Si O Si O Si Si O O Si Si Si O O O O O Si O O O O Si Si O O O O Hf Hf O Hf O O Hf O Hf O O Hf Hf O Hf O Hf O O O O O O Hf O O O O O Hf O Hf O O Hf Hf O O Hf O O O O O O O O O Hf O O O O Hf O O Hf Hf Hf O O Hf O Hf Hf O O O O O Hf O O O Al O O Ce Al O O O Al Ce O Al Al Al O O O O O", "tags": "100001000111110101000100000111101001000111011101100111001001000100101010111212121111222121222211111122111121212122212122121122121111222222221122111111111111111111111", "positions_angstrom": [[6.948, 1.631, 9.935], [2.27, 1.735, 8.543], [4.449, 5.534, 6.345], [8.019, 7.15, 5.352], [8.524, 3.012, 6.577], [0.899, 4.403, 10.497], [5.318, 6.712, 5.604], [0.569, 9.319, 8.792], [6.514, 10.289, 7.843], [2.882, 0.781, 9.707], [5.579, 2.246, 10.519], [5.836, 8.601, 9.878], [0.643, 1.26, 11.895], [3.386, 9.634, 14.001], [6.81, 8.898, 8.66], [1.133, 1.994, 13.256], [5.598, 1.404, 5.98], [8.328, 9.14, 9.331], [6.651, 0.181, 6.244], [6.735, 7.722, 7.55], [9.37, 0.597, 7.996], [5.918, 1.859, 12.101], [8.494, 4.187, 7.69], [1.124, 5.967, 8.468], [9.398, 8.479, 7.043], [2.342, 7.92, 7.321], [1.857, 1.486, 6.955], [9.976, 3.649, 10.303], [4.265, 1.358, 10.243], [3.656, 6.614, 15.869], [9.668, 4.013, 16.424], [7.057, 4.287, 8.39], [5.076, 4.639, 14.552], [2.818, 5.676, 6.251], [5.484, 4.293, 8.734], [1.977, 10.161, 14.737], [4.62, 2.615, 6.477], [8.17, 0.663, 5.808], [8.886, 5.684, 7.273], [6.283, 7.781, 11.255], [9.643, 7.785, 16.701], [7.454, 6.731, 10.782], [1.88, 10.378, 6.723], [5.042, 6.983, 11.834], [10.098, 2.166, 10.977], [1.066, 5.993, 10.103], [4.791, 5.529, 7.94], [3.681, 4.238, 13.879], [6.963, 8.969, 12.133], [1.972, 9.331, 7.956], [1.638, 6.504, 7.001], [10.133, 6.681, 10.543], [10.151, 0.06, 12.381], [8.833, 6.112, 11.359], [9.27, 1.555, 6.673], [6.573, 7.714, 5.93], [2.311, 6.675, 10.807], [0.367, 1.914, 6.396], [4.869, 4.063, 5.745], [5.381, 1.71, 14.746], [4.868, 2.918, 8.079], [9.285, 6.987, 6.391], [3.149, 9.836, 8.948], [8.835, 4.492, 11.104], [9.59, 3.572, 8.718], [6.321, 9.27, 5.458], [4.792, 1.703, 13.264], [9.541, 9.507, 8.299], [1.825, 0.723, 10.935], [3.066, 2.214, 6.158], [5.334, 3.864, 10.3], [0.346, 6.641, 6.0], [8.631, 4.353, 19.444], [5.125, 4.541, 19.317], [6.856, 3.218, 18.894], [3.296, 0.774, 21.949], [6.869, 5.701, 19.748], [8.545, 9.866, 21.47], [5.031, 9.645, 19.36], [6.794, 7.461, 23.483], [8.72, 9.441, 19.526], [3.197, 1.405, 16.455], [10.18, 5.672, 19.878], [0.55, 9.155, 15.901], [10.295, 6.022, 21.96], [3.291, 4.648, 23.434], [8.548, 3.357, 23.056], [0.965, 0.17, 17.49], [5.046, 8.609, 23.054], [1.638, 5.814, 17.353], [1.546, 7.138, 21.668], [5.044, 1.893, 21.663], [5.046, 7.14, 21.665], [3.293, 9.898, 23.417], [3.866, 0.39, 13.052], [10.553, 6.827, 18.296], [1.662, 8.29, 17.585], [3.652, 5.93, 19.622], [10.595, 8.426, 19.624], [9.765, 2.841, 19.141], [10.294, 7.46, 23.483], [3.295, 6.021, 21.96], [3.283, 0.608, 19.493], [1.567, 9.715, 19.261], [9.219, 5.14, 17.581], [5.022, 8.32, 17.745], [6.794, 6.024, 21.957], [1.561, 1.827, 15.196], [10.299, 2.208, 23.477], [10.26, 0.706, 15.412], [8.545, 8.612, 23.055], [3.852, 2.988, 12.896], [8.55, 4.616, 21.477], [1.549, 1.892, 21.658], [1.541, 9.864, 21.47], [8.23, 0.378, 17.966], [6.798, 9.904, 23.426], [8.644, 7.515, 18.856], [5.051, 9.865, 21.471], [10.3, 4.65, 23.434], [9.916, 1.508, 17.74], [3.295, 2.204, 23.483], [6.571, 0.647, 19.907], [10.269, 0.407, 19.743], [5.041, 4.614, 21.478], [5.045, 3.357, 23.058], [5.345, 0.814, 17.652], [6.796, 4.651, 23.428], [3.376, 7.061, 17.99], [9.035, 6.956, 14.811], [1.85, 5.797, 15.357], [8.61, 2.808, 16.582], [8.544, 7.141, 21.666], [10.297, 0.773, 21.95], [6.795, 2.211, 23.479], [1.546, 8.608, 23.055], [6.795, 0.775, 21.952], [3.298, 7.458, 23.486], [10.295, 9.902, 23.425], [8.547, 1.892, 21.664], [3.276, 8.562, 19.521], [2.928, 5.585, 13.332], [1.548, 3.357, 23.056], [1.546, 4.613, 21.475], [5.291, 5.594, 17.489], [10.073, 5.066, 15.232], [4.755, 0.63, 15.927], [6.758, 8.697, 19.558], [0.541, 3.024, 16.588], [7.791, 0.364, 11.509], [9.374, 0.1, 14.003], [8.921, 6.456, 12.936], [7.925, 0.832, 13.464], [3.92, 3.216, 18.666], [3.682, 1.663, 18.132], [6.921, 7.166, 17.885], [4.452, 9.583, 15.226], [3.34, 6.944, 12.184], [6.873, 1.518, 18.441], [5.328, 5.899, 15.674], [0.843, 7.383, 14.836], [2.507, 3.782, 14.975], [9.338, 8.96, 14.568], [7.035, 6.616, 15.575], [3.078, 8.357, 13.144]]}, "run_times": ["melt and quench of 2 cells with the learned potential PET-MAD, 64 runs (165 atoms): 2,062 to 5,563 s each on 4 vCPUs (AMD EPYC, Intel Xeon).", "r²SCAN relaxation, 128 runs (165 atoms): 349 to 7,947 s each on 16 vCPUs (AMD EPYC, Intel Xeon).", "HSE06 single point, 4 runs (165 atoms): 695 to 924 s each on 16 vCPUs (AMD EPYC)."]}